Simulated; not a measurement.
{"formula": "Cu3Co3S8", "space_group": "R-3m", "property": "band gap", "method": {"name": "HSE06, without phonons or spin–orbit coupling", "program": "dft", "known_error": "In our tests HSE06 closed several narrow gaps, of up to 0.3 eV, and an optical one of 0.75 eV. A zero can also be false where the real crystal has a lower symmetry."}, "notes": ["The calculation keeps the crystal's symmetry, so it could miss a gap that needs orbitals or charges to order, or atoms to pair."], "structure": {"cell": {"a": 6.663, "c": 16.763}, "sites": [["Cu", "3a", 0, 0, 0], ["Cu", "6c", 0, 0, 0.3736], ["Co", "9d", 0.5, 0, 0.5], ["S", "6c", 0, 0, 0.2378], ["S", "18h", 0.1533, 0.8467, 0.0911]], "relaxed_in": "r²SCAN", "starting_structure": "a calculated one from the Alexandria database"}, "values": {"band_gap_eV": 0.0}, "ground_state": {"method": "r²SCAN", "program": "dft", "energy_above_hull_meV_per_atom": 35, "band_gap_eV": 0.0, "magnetic_order": "none"}, "run_times": {"this_property": ["HSE06 single point with band energies (14 atoms, 4×4×4 k-mesh, bands at 4 k-points): 33 s on 16 vCPUs (AMD EPYC).", "HSE06 single point (14 atoms, 4×4×4 k-mesh): 22 s on 16 vCPUs (AMD EPYC).", "Together these used 15 vCPU-minutes."]}}